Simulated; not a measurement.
{"formula": "Cu3Ir4O12", "space_group": "Im-3", "property": "magnetic ordering temperature, exchange couplings and magnons", "method": {"name": "r²SCAN linear response, with a classical Monte Carlo", "program": "The DFT code and UppASD 6.0.2"}, "notes": ["These values belong to the calculated collinear order, which may well not be the real one, and another order would have others.", "The spins are turned slightly, with all the electrons free to relax, and the energy is mapped on E = −Σ J e·e over pairs of unit vectors, so a positive J favours parallel spins.", "The response leaves out the U with which the crystal was relaxed.", "The model leaves out anisotropy, which can hold a collinear order against a small gain.", "The Curie–Weiss temperature is much rougher than an ordering temperature, and can have the wrong sign where couplings compete.", "A coupling's neighbours are the number of such pairs that an atom of its first site has, on average.", "The values leave out spin–orbit coupling.", "The remaining notes are on the crystal's structure and ground state.", "The magnetic orders were compared without spin–orbit coupling, which is strong on Ir, and can change which is lowest.", "r²SCAN+U can choose the wrong magnetic order, or give one to a crystal that really has none."], "caution": "Some of these results are doubtful; see the notes after them.", "values": {"curie_temperature_K": null, "mean_field_temperature_K": null, "curie_weiss_temperature_K": 183, "model_keeps_the_order": false, "magnon_bandwidth_meV": null, "mean_spins_with_what_they_induce_μB": {"Cu": 0.79, "Ir": 1.31}, "chief_couplings": [{"pair": "Cu–Ir", "distance_Å": 3.21, "neighbours": 8, "J_meV": 4.9}, {"pair": "Cu–Ir", "distance_Å": 6.14, "neighbours": 8, "J_meV": -0.6}, {"pair": "Cu–Ir", "distance_Å": 6.14, "neighbours": 8, "J_meV": 0.5}, {"pair": "Cu–Ir", "distance_Å": 6.14, "neighbours": 8, "J_meV": -0.2}, {"pair": "Cu–Cu", "distance_Å": 3.7, "neighbours": 4, "J_meV": -0.5}, {"pair": "Ir–Ir", "distance_Å": 3.7, "neighbours": 6, "J_meV": 15.0}, {"pair": "Ir–Ir", "distance_Å": 5.24, "neighbours": 6, "J_meV": -3.5}, {"pair": "Ir–Ir", "distance_Å": 5.24, "neighbours": 6, "J_meV": -1.8}, {"pair": "Ir–Ir", "distance_Å": 7.41, "neighbours": 6, "J_meV": -5.3}, {"pair": "Ir–Ir", "distance_Å": 8.28, "neighbours": 12, "J_meV": 0.6}, {"pair": "Ir–Ir", "distance_Å": 8.28, "neighbours": 12, "J_meV": 0.3}, {"pair": "Ir–Ir", "distance_Å": 11.11, "neighbours": 6, "J_meV": -2.3}, {"pair": "Ir–Ir", "distance_Å": 11.11, "neighbours": 24, "J_meV": -0.1}]}, "structure": {"cell": {"a": 7.408}, "sites": [["Cu", "6b", 0, 0.5, 0.5], ["Ir", "8c", 0.25, 0.25, 0.25], ["O", "24g", 0, 0.1822, 0.3135]], "relaxed_in": "r²SCAN+U (U = 3 eV on Cu)", "starting_structure": "a calculated one from the Alexandria database"}, "ground_state": {"method": "r²SCAN+U", "program": "dft", "energy_above_hull_meV_per_atom": 62, "magnetic_order": "ferromagnetic", "kind_of_order_is_decided_in_this_method": false}, "notes_on_the_results": {"notes": ["An oxide or a halide without a gap is often a false metal, whose couplings can be far from the real crystal's.", "In this calculation it is a metal. The moment on O (0.25 μB) counts as induced, and not as a spin. Induced moments are by Hirshfeld's partitioning.", "All of one atom's couplings add up to: Cu +40.1, Ir +53.6 meV. The model fades them out between 12 and 24 Å, and each sum is of the faded ones, though the chief couplings are given whole.", "Cooled in UppASD, the model ends in a spiral with a period of about 13 Å, 4.1 meV per spin below this order. That gain is 14.5% of the cooled state's energy. In that state the Ir–Ir pairs at 3.70 Å that are parallel in this order have a mean cosine of +0.50, and the Ir–Ir pairs at 7.41 Å that are parallel in this order have a mean cosine of −0.50.", "In a classical Monte Carlo (UppASD) the cooled state orders at 125 K, against 261 K in mean field. Since that state isn't the collinear order that was calculated, neither of its temperatures is given as a value. Couplings from small turns may not hold so far from the calculated order, so they suggest only that turning some spins would lower it. Pairs with the small moments of Cu carry 35% of the couplings. Such moments change their size as they turn, which the model leaves out, so the temperatures are rough.", "The response is on a k-mesh of 512 points, with a smearing of 0.1 eV.", "A metal's distant couplings converge slowly. In our test on 142 metals of up to 16 atoms, by the force theorem, a k-mesh 1.5 times as fine, with the couplings faded out by 36 Å, changed the mean-field temperature by a median 1%. It changed those stiffnesses and magnon speeds that we would give as values by a median 3%, and one in ten by over 14%, and it reversed the order's stability against small turns in 9 of the metals.", "The remaining notes are on the crystal's structure and ground state.", "The magnetic order is undecided, since the lowest states are too close to rank with confidence.", "The crystal comes out as a metal with its U, which suits insulators: a U favours moments, and an order of charges or orbitals that would open a gap can be missed."]}, "run_times": {"this_property": ["r²SCAN single point (19 atoms, 5×5×5 k-mesh, spin-polarised, light settings): 50 s on 4 vCPUs (AMD EPYC).", "r²SCAN single point with exchange couplings (19 atoms, 8×8×8 k-mesh, spin-polarised): 37 min on 8 vCPUs (Intel Xeon).", "UppASD, classical Heisenberg Monte Carlo temperature scan with the model's ground state (7 spins and 6,825 couplings per cell, supercells of some thousands of spins): 22 min on 4 vCPUs (AMD EPYC).", "Together these used 6.4 vCPU-hours."]}}